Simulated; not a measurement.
{"material": "amorphous As₈Se₉₂", "family": "selector and phase-change alloys", "design": {"base": "Se", "second": "As", "second_percent": 8, "third": null, "third_percent": 0, "fourth": null, "fourth_percent": 0}, "nominal_atomic_percent": {"As": 8.0, "Se": 92.0}, "method": "One cell of this glass, which learned potentials quenched from the melt and DFT then relaxed. One cell's values scatter about the glass's. The melts were cooled under a load, which was chosen to bring six trial glasses near their measured densities. So fast a quench leaves more disorder than a real glass has, and the composition may really crystallise or unmix. VASP then calculated the cells in r²SCAN+rVV10 at one k-point, without spin. A cell counts as relaxed if no force is over 0.15 eV/Å. A learned potential proposes how the ions follow a strain or a field, and directions in which it slides are pinned. That can leave one cell's modulus a fifth too high. The moduli are Voigt's averages, an upper bound. Neighbours are counted within 0.4 Å of the sum of their covalent radii but not across four-membered rings, and their means are over the atoms. The mean bond length averages each kind of bond's median. The formation energy is from the elements' crystals and molecules, whose runs had their own cutoff and k-meshes, with no correction. The electrons' responses are plain r²SCAN's. The spectrum is of independent electrons on a finer mesh, with the empty bands raised by HSE06's shift. Tauc's line is fitted where α is 100,000 to 400,000 per cm. The index is at 1550 nm, from that spectrum alone. The index leaves out the defects' absorption, below the Tauc gap or under 0.25 eV in r²SCAN. A nearly gapless cell's index can be a fifth from the others'.", "check_against_measurements": {"summary": "Against measurements on chalcogenide films and glasses, this method's mean error, and its root-mean-square error in a change, were: density 3% low and 4% (32 cases, and 1 with no value); Young's modulus 14% low and 20% (32 cases); index 7% high and 11% (18 cases); dielectric constant κ 4% high and 24% (8 cases, and 2 with no value); Tauc gap 22% low and 29% (27 cases). Over amorphous materials of all sorts, they were 1% high and 2% for 50 bond lengths, and 1% high and 13% for 53 coordination numbers. Between like materials the Tauc gap did no better than predicting no change. There were too few cases to judge dielectric constant κ. No formation energy or thermal conductivity was compared.", "properties": {"density": {"bar": "met", "least_change_taken_as_resolved": "10%"}, "Young's modulus": {"bar": "missed, with an error in a change of 20%, against a bar of 13% and 44% for predicting no change", "least_change_taken_as_resolved": "22%"}, "refractive index": {"bar": "missed, with an error in a change of 11%, against a bar of 3.5% and 22% for predicting no change", "least_change_taken_as_resolved": "13%"}, "mean bond length": {"bar": "missed, with an error in a change of 2.7% among films, against a bar of 2% and 22% for predicting no change", "least_change_taken_as_resolved": "4%"}, "mean coordination number": {"bar": "missed, with an error in a change of 13% (15% among films), against a bar of 10% and 69% for predicting no change", "least_change_taken_as_resolved": "17%"}}, "failed": {"Tauc gap, between like materials": "an error in a change of 29%, against a bar of 9% and 24% for predicting no change"}}, "atoms_in_the_cell": {"As": 8, "Se": 92}, "density_g_per_cm3": 4.353, "youngs_modulus_gpa": 14.664, "mean_coordination": 2.08, "mean_bond_length_angstrom": 2.374, "formation_energy_ev_per_atom": 0.065, "bulk_modulus_gpa": 12.013, "shear_modulus_gpa": 5.655, "failures": [], "structure_from_the_learned_potential": {"cubic_cell_side_angstrom": 14.519, "positions_angstrom": {"As": [[5.705, 12.387, 4.438], [2.048, 2.009, 4.524], [14.011, 8.557, 3.207], [12.393, 12.525, 0.149], [0.727, 13.198, 4.615], [6.245, 8.334, 7.757], [9.047, 13.822, 10.911], [12.63, 12.547, 10.444]], "Se": [[3.185, 13.661, 0.313], [7.39, 5.237, 13.841], [11.889, 2.129, 9.658], [0.413, 2.87, 11.676], [8.88, 14.014, 1.083], [6.015, 9.853, 11.877], [1.473, 13.481, 10.368], [6.057, 11.685, 1.077], [14.199, 13.715, 13.689], [0.866, 6.564, 9.643], [3.325, 12.567, 9.287], [13.548, 1.119, 8.319], [13.179, 11.516, 6.933], [5.998, 3.062, 2.409], [5.521, 3.299, 6.59], [13.118, 3.897, 10.668], [5.698, 11.815, 6.8], [11.62, 1.474, 0.922], [3.855, 8.577, 13.696], [2.128, 3.49, 8.137], [9.405, 3.534, 5.421], [4.303, 4.622, 3.201], [8.201, 1.542, 10.846], [11.577, 9.891, 6.488], [3.165, 9.774, 3.465], [11.767, 11.815, 3.551], [11.684, 1.367, 3.269], [5.36, 0.195, 4.954], [2.736, 5.358, 11.937], [9.393, 1.865, 3.844], [3.995, 0.829, 11.694], [2.404, 10.391, 12.856], [8.661, 14.132, 7.028], [7.709, 1.25, 0.054], [10.135, 9.79, 1.378], [3.063, 9.135, 8.131], [12.756, 14.44, 11.988], [0.213, 3.354, 5.446], [0.757, 0.512, 3.078], [10.662, 5.865, 8.868], [14.068, 6.197, 3.664], [11.356, 10.878, 11.624], [5.028, 1.798, 8.275], [10.864, 6.953, 5.462], [4.655, 13.551, 13.042], [6.875, 13.032, 10.324], [0.241, 11.524, 10.856], [12.654, 3.484, 0.257], [3.407, 12.116, 3.582], [1.02, 7.961, 7.801], [7.913, 8.206, 5.989], [0.429, 6.349, 0.211], [13.51, 6.849, 12.898], [9.228, 4.758, 0.699], [3.323, 4.288, 6.233], [12.46, 13.22, 5.297], [10.733, 6.387, 14.418], [4.181, 7.234, 11.817], [13.611, 11.676, 2.057], [2.445, 11.535, 7.388], [13.05, 1.921, 6.154], [12.57, 10.362, 13.572], [10.183, 13.743, 8.758], [6.409, 7.158, 4.514], [2.01, 11.494, 0.282], [8.089, 12.081, 14.518], [9.085, 2.214, 12.917], [7.804, 9.023, 13.305], [3.686, 3.996, 13.637], [9.262, 5.25, 10.656], [0.18, 8.129, 11.361], [13.11, 6.285, 5.788], [5.261, 2.681, 12.53], [4.576, 7.961, 6.097], [6.162, 6.134, 8.722], [1.537, 14.125, 6.548], [6.505, 9.704, 2.43], [8.046, 11.928, 6.48], [0.939, 8.383, 1.275], [7.357, 10.731, 10.157], [3.903, 3.384, 9.678], [9.895, 5.438, 4.017], [2.302, 3.618, 2.642], [5.012, 1.013, 2.707], [11.281, 7.738, 1.744], [11.463, 7.942, 9.579], [1.273, 9.34, 4.767], [6.872, 7.386, 0.166], [7.525, 6.795, 10.54], [8.671, 10.135, 3.199], [0.309, 3.052, 14.127], [10.227, 9.574, 8.397]]}}, "structure_relaxed_by_dft": {"cubic_cell_side_angstrom": 14.423, "positions_angstrom": {"As": [[5.733, 12.614, 3.984], [1.993, 2.19, 4.441], [13.796, 8.595, 3.464], [11.958, 12.005, 0.578], [1.272, 12.999, 4.517], [6.543, 7.764, 8.113], [9.005, 13.644, 10.518], [12.394, 12.626, 10.832]], "Se": [[2.828, 13.677, 14.014], [6.819, 5.867, 14.077], [12.028, 1.71, 9.538], [0.601, 2.938, 11.678], [8.913, 13.907, 0.71], [5.678, 9.997, 11.352], [1.274, 13.406, 10.558], [6.024, 11.467, 0.722], [13.544, 13.635, 14.29], [0.604, 6.318, 9.753], [3.11, 12.429, 9.536], [13.76, 0.932, 8.14], [13.107, 10.536, 7.118], [6.071, 3.348, 2.24], [5.124, 3.716, 6.125], [13.005, 3.55, 10.743], [5.641, 11.985, 6.313], [11.456, 2.451, 0.76], [4.092, 8.711, 13.593], [1.79, 3.706, 7.745], [9.488, 3.027, 5.298], [4.137, 4.835, 2.835], [8.346, 1.523, 10.428], [11.061, 9.549, 6.721], [3.267, 9.661, 3.881], [11.728, 12.151, 4.071], [11.453, 1.022, 2.671], [5.262, 0.492, 4.471], [2.797, 5.316, 12.282], [9.317, 1.544, 3.517], [4.136, 0.877, 11.241], [2.128, 10.007, 12.872], [8.836, 13.963, 6.666], [7.719, 1.274, 14.172], [9.964, 9.624, 1.456], [3.15, 8.94, 8.558], [12.58, 0.086, 12.305], [14.294, 3.226, 5.112], [0.983, 0.406, 3.062], [10.833, 6.203, 9.286], [14.077, 6.214, 3.703], [11.001, 11.093, 12.112], [4.787, 2.216, 7.86], [10.689, 6.529, 5.535], [4.765, 13.502, 12.635], [6.766, 13.206, 9.829], [0.036, 11.472, 11.197], [13.518, 3.556, 0.812], [3.406, 12.014, 3.241], [1.051, 7.91, 8.145], [7.828, 8.11, 6.068], [1.083, 6.84, 0.433], [13.754, 6.43, 13.292], [8.865, 4.853, 0.513], [2.896, 4.664, 5.888], [12.847, 12.693, 6.003], [10.551, 6.325, 14.404], [4.196, 7.175, 11.835], [13.467, 11.657, 2.467], [2.382, 11.718, 7.407], [12.999, 1.485, 5.957], [12.451, 10.024, 13.65], [10.27, 13.446, 8.416], [6.458, 7.364, 4.336], [2.376, 11.476, 0.264], [8.053, 11.939, 14.138], [9.109, 2.226, 12.545], [7.776, 9.063, 12.169], [4.063, 3.815, 13.572], [9.698, 5.026, 10.931], [14.099, 7.801, 11.459], [13.077, 6.241, 5.822], [5.403, 2.733, 11.989], [4.51, 8.0, 6.84], [6.801, 5.371, 8.496], [2.152, 13.997, 6.465], [6.393, 9.501, 2.751], [7.973, 11.776, 6.217], [0.415, 8.913, 1.315], [6.662, 10.881, 9.398], [3.568, 3.68, 9.295], [9.846, 5.033, 4.016], [2.322, 3.518, 2.382], [5.12, 1.292, 2.202], [10.969, 7.531, 1.975], [11.128, 8.38, 10.136], [1.24, 9.428, 4.963], [7.206, 8.174, 14.25], [7.381, 5.614, 10.744], [8.572, 10.214, 3.241], [0.493, 2.181, 13.96], [9.76, 9.669, 8.705]]}}, "run_times": ["melt and quench on a learned NEP in LAMMPS, and an anneal on PET-MAD-S 1.6, 6 runs (100 atoms): 980 to 1,199 s each on 4 vCPUs (AMD EPYC, Intel Xeon).", "r²SCAN+rVV10 relaxation in VASP, 6 runs (100 atoms): 389 to 2,600 s each on 16 vCPUs (AMD EPYC, Intel Xeon).", "r²SCAN response to a field in VASP, 4 runs (100 atoms): 1,420 to 2,636 s each on 16 vCPUs (AMD EPYC, Intel Xeon).", "r²SCAN+rVV10 force constants in VASP, 4 runs (100 atoms): 351 to 512 s each on 16 vCPUs (AMD EPYC).", "r²SCAN+rVV10 elastic constants in VASP, 6 runs (100 atoms): 729 to 1,267 s each on 16 vCPUs (AMD EPYC).", "HSE06 levels in VASP, 4 runs (100 atoms): 146 to 219 s each on 16 vCPUs (AMD EPYC).", "r²SCAN optical spectrum in VASP, 4 runs (100 atoms): 452 to 950 s each on 16 vCPUs (AMD EPYC, Intel Xeon)."]}